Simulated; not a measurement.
{"property": "capture of carriers at a defect's level", "host": "α-Al₂O₃", "formula": "Al2O3", "space_group": "R-3c", "defect": "Ga on a site of Al next to Mg on a site of Al", "symbol": "Ga_Al–Mg_Al", "level": "(-2/-3)", "series": ["Capture at the levels of Ga_Al–Mg_Al in α-Al₂O₃", "Capture at the (-2/-3) level of Ga_Al in α-Al₂O₃, alone and with a neighbouring defect", "Capture at the (-2/-3) level of Mg_Al in α-Al₂O₃, alone and with a neighbouring defect"], "method": "Every value is calculated by DFT, and not measured, in our plane-wave PAW DFT code. Each is under its method's name: the screened hybrid HSE06; DD-r²SCAN, which is r²SCAN with a share of 1/ε∞ = 0.322 of unscreened exact exchange; the middle-range hybrid HISS; or plain r²SCAN, whose gap is too narrow. The cell has 190 sites, on r²SCAN's lattice, with one mean-value k-point and smooth cutoffs centred on 510 eV (HSE06 and HISS) and 540 eV (DD-r²SCAN and r²SCAN). Each charge's start came from a search of many sites, shapes and spins in r²SCAN and HSE06, on an earlier build. HSE06 relaxed those starts. To find two states that a downhill path joins, one charge's structure is then given the other charge and relaxed. Each method relaxed both states at those spins, and followed each along the line through the minima, with closed shells kept unpolarised. Lower electronic states were searched for at both minima's structures, and not at the other points. The points take a looser SCF tolerance than the default, which moved a test's energy by under 0.2 meV. Where the carrier leaves its orbital on the defect, the difference of the two curves is extended as a straight line. Levels have Kumagai and Oba's correction (Phys. Rev. B 89, 195205), and count from that method's own band edges. The ions beyond the cell are added, as a second vibration that a point charge displaces, to the relaxation energies, Huang–Rhys factors, light, barriers and cross-sections. Cross-sections follow Alkauskas, Yan and Van de Walle (Phys. Rev. B 90, 075202), on each method's anharmonic curves. All take HSE06's electron–phonon coupling with the bands within 26 meV of the edge, uncorrected for the cell's charge, and a point charge's Sommerfeld factor at HSE06's harmonic mean mass. That analysis is by our own code. There is no spin–orbit coupling, dispersion term, vibrational entropy or narrowing of the gap by vibrations.", "lab_check": {"result": "This kind missed most of the marks that were set before it was compared with measurements. Only its levels passed. The figures are HSE06's, mostly for Si, Ge and GaN, and no gate oxide or silicon nitride was checked.", "levels": "Passed in HSE06 and DD-r²SCAN, and missed in the other two. 55 of 57 were found, and missed by 0.13 eV on average (10% of the gap), and by up to 0.67. DD-r²SCAN's missed by 0.13, HISS's by 0.18 and r²SCAN's by 0.28. Differences within a host missed by 0.14 eV, which is 90% of their mean size, though those over 0.2 eV had the right sign in 93% of pairs. The only three in oxides (Ga₂O₃ and ZnO) were all about 0.4 eV too shallow (34 to 71% of their depth). HSE06's gaps of GaN and AlN are 8% too narrow, and the other hybrids' 5 to 16% too wide. Oxides' gaps may be further off.", "relaxation_energies": "Missed. 20 were too large by 0.17 eV on average (53% of the measured mean), as an offset and not a factor, and the other hybrids' were larger still. In GaN about 0.07 eV of that comes from how the measured ones are defined. Changes within a host were good to 28%, and those over 0.1 eV had the right sign in 96% of pairs. Ten phonon energies were 37% too low, largely as they leave out the ions beyond the cell.", "light": "Missed. All 16 energies were too low, by 0.45 eV on average (17%; DD-r²SCAN's missed by 12% and HISS's by 11%) and by up to 1.3 in ZnO, though changes over 0.2 eV within a host all had the right sign. Ten widths in GaN were within 11% on average, but their order was unreliable.", "cross_sections": "Missed badly. 30 of 44 got a value. The 16 that release under three times their relaxation energy were off by a median factor of 10, and by up to 10⁵. The other 14 were off by a median factor of about 6,000, and by up to 10¹⁰ or more, nearly all too low, as were all 7 at attractive centres.", "barriers": "Missed. The cross-sections' own had a value for only 11, which missed by 0.02 eV on average, or as much as their size. Of the 16 classical barriers on the curves, 8 were under 0.1 eV, and the rest were 0.12 to 2.3 eV. So a high barrier or a small cross-section here doesn't show that the real capture is slow."}, "known_error": "A random sample, of 69 levels of 25 defects, was repeated in HSE06 in a cell about twice as large, at one k-point. In gaps over 2 eV the levels moved by 0.3% of the gap on average, the relaxation energies by 1.5% of their mean and the barriers by 5% of theirs. In narrower gaps those were 1.3%, 7% and 27%, the last mostly in a few cases. Cross-sections typically moved under twofold, but at worst by over 10⁵ (in Ge). By the later, fuller set of those repeats, about one in nine distances between the minima, and one in seven Huang–Rhys factors, moved by 10% or more. Searching 26 crossings in all coordinates changed their barriers by about 20% of their mean, and lowered 5 by over 0.1 eV. In a small cell, VASP's HSE06 repeated 172 sums of the two relaxation energies to 0.3% of their mean in the wider gaps, and to 0.5% in the narrower. In one more it ended in another electronic state, and was 55% higher. A barrier that rests on an extended curve is rough. Searching 61 defects again, with three times the random moves, found a lower state at 7 of their 183 stable charges (4%).", "definitions": "Q is the mass-weighted distance along the straight line from the higher charge's minimum (x = 0) to the lower's (x = 1). A charge's relaxation energy is its energy at the other's structure above its own minimum. Its phonon energy is from the cell's curvature along Q about that minimum, and its Huang–Rhys factor counts the phonons in its relaxation. A barrier on the curves is the least classical energy at which the two states meet, with the carrier at its band's edge. Tunnelling or a crossing off the line can make a real activation energy far lower, and a repulsive centre's field adds to it. Marcus's is (released − λ)²/4λ, for the mean relaxation energy λ, where the two are within twofold. A capture is inverted if it releases more than the final charge's relaxation energy. Light's energies are vertical ones, between the level and that band's edge. They're given where they lie in the gap and both charges keep the carrier on the defect, and don't show that it glows. A width is at half height, for a Gaussian. It takes one vibration along the line for all those in the cell, and so is narrower than they would give wherever soft and stiff ones both take part. A cross-section is for direct capture by many phonons alone, into one final structure, and is the coefficient over √(3kT/m), with the density-of-states mass. It leaves out capture through excited or hydrogen-like states, other vibrations, Auger capture and light, so a real one can be far larger. The carrier is taken to be in its band, though many oxides trap holes by themselves. A host's atom between the sites, with an empty site beside it, has sometimes just swung aside by about 1 Å, with its bonds whole. A small v is a vacancy.", "notes_with_values_in_HSE06_unless_they_name_another_method": ["Some of these results are doubtful; see the notes after them."], "band_gap_eV": {"HSE06": 8.11, "DD-r²SCAN": 10.15, "HISS": 9.45, "r²SCAN": 7.15}, "level_above_valence_band_eV": {"HSE06": 7.5, "DD-r²SCAN": 8.74, "HISS": 8.23, "r²SCAN": 6.77}, "distance_between_the_minima_u½Å": {"HSE06": 3.01, "DD-r²SCAN": 2.97, "HISS": 2.93, "r²SCAN": 2.96}, "longest_move_of_an_atom_Å": {"HSE06": 0.29, "DD-r²SCAN": 0.29, "HISS": 0.28, "r²SCAN": 0.29}, "part_of_each_relaxation_energy_from_ions_beyond_the_cell_eV": 0.39, "states": [{"charge": -2, "net_spin_μB": 1, "structure_in_HSE06": "One Ga lies on a 6-fold site of Al, with 6 O at 1.92 to 2.32 Å. One Mg lies on a 6-fold site of Al, with 6 O at 1.95 to 2.12 Å. Those two atoms are 3.35 Å apart.", "relaxation_energy_eV": {"HSE06": 1.72, "DD-r²SCAN": 1.82, "HISS": 1.84, "r²SCAN": 1.67}, "phonon_energy_meV": {"HSE06": 35, "DD-r²SCAN": 38, "HISS": 38, "r²SCAN": 34}, "Huang_Rhys_factor": {"HSE06": 42.0, "DD-r²SCAN": 42.0, "HISS": 42.0, "r²SCAN": 41.0}}, {"charge": -3, "net_spin_μB": 0, "structure_in_HSE06": "One Ga lies 0.58 Å from a 6-fold site of Al, with 6 O at 2.03 to 2.59 Å. One Mg lies on a 6-fold site of Al, with 6 O at 1.95 to 2.13 Å. Those two atoms are 3.17 Å apart.", "relaxation_is_a_rough_one_from_an_extended_curve_in": "r²SCAN", "relaxation_energy_eV": {"HSE06": 1.56, "DD-r²SCAN": 1.78, "HISS": 1.83, "r²SCAN": 1.48}, "phonon_energy_meV": {"HSE06": 36, "DD-r²SCAN": 37, "HISS": 38, "r²SCAN": 35}, "Huang_Rhys_factor": {"HSE06": 36.0, "DD-r²SCAN": 41.0, "HISS": 41.0, "r²SCAN": 35.0}}], "electron_capture": {"reaction": "Ga_Al–Mg_Al(-2) + e⁻ → Ga_Al–Mg_Al(-3)", "centre": "repulsive", "energy_released_eV": {"HSE06": 0.61, "DD-r²SCAN": 1.41, "HISS": 1.21, "r²SCAN": 0.38}, "barrier_on_the_curves_eV": {"DD-r²SCAN": 0.02, "HISS": 0.06}, "Marcus's_barrier_eV": {"HSE06": 0.16, "DD-r²SCAN": 0.02, "HISS": 0.05, "r²SCAN": 0.23}, "absorbed_light_that_frees_the_carrier_eV": {"HSE06": 2.34, "DD-r²SCAN": 3.23, "HISS": 3.06, "r²SCAN": 2.05}, "direct_multiphonon_cross_section_at_300_K_cm²": {"HSE06": 8e-20, "DD-r²SCAN": 1.5e-17, "HISS": 4.3e-18, "r²SCAN": 7e-21}, "its_range_among_the_hybrids_in_decades": 2.3, "in_HSE06": {"coupling_eV_per_u½Å": 0.13, "coupling_taken_at": "Ga_Al–Mg_Al(-3)", "Sommerfeld_factor_at_300_K": 0.00023, "coefficient_at_300_K_cm³_per_s": 1.5e-12, "cross_section_cm²": {"150 K": 6.9e-22, "450 K": 9e-19}, "its_activation_energy_near_300_K_eV": 0.17}}, "hole_capture": {"reaction": "Ga_Al–Mg_Al(-3) + h⁺ → Ga_Al–Mg_Al(-2)", "centre": "attractive", "energy_released_eV": {"HSE06": 7.5, "DD-r²SCAN": 8.74, "HISS": 8.23, "r²SCAN": 6.77}, "barrier_on_the_curves_eV": {"HSE06": "over 2.5", "DD-r²SCAN": "over 2.5", "HISS": "over 2.5", "r²SCAN": "over 2.5"}, "Marcus's_barrier_eV": {"HSE06": "over 2.5", "DD-r²SCAN": "over 2.5", "HISS": "over 2.5", "r²SCAN": "over 2.5"}, "emitted_light_eV": {"HSE06": 5.78, "DD-r²SCAN": 6.92, "HISS": 6.39, "r²SCAN": 5.1}, "its_width_at_0_K_eV": {"HSE06": 0.69, "DD-r²SCAN": 0.71, "HISS": 0.72, "r²SCAN": 0.69}, "doubts_on_the_cross_section": "In HSE06 the capture releases over three times its relaxation energy, where one vibration gives far too little, and other routes usually take over. An attractive centre often captures much faster through its hydrogen-like states.", "direct_multiphonon_cross_section_at_300_K_cm²": {"HSE06": "under 1e-24", "DD-r²SCAN": "under 1e-24", "HISS": "under 1e-24", "r²SCAN": "under 1e-24"}, "in_HSE06": {"coupling_eV_per_u½Å": 0.022, "coupling_taken_at": "Ga_Al–Mg_Al(-2)", "Sommerfeld_factor_at_300_K": 46.0}}, "agreement_between_methods": {"the_level_lies": {"in the gap's upper half": "HSE06, DD-r²SCAN, HISS and r²SCAN"}, "the_lower_barrier_on_the_curves_is": {"the electron's": "HSE06, DD-r²SCAN, HISS and r²SCAN"}, "the_electron's_capture_is": {"not inverted": "HSE06, DD-r²SCAN, HISS and r²SCAN"}, "the_hole's_capture_is": {"inverted": "HSE06, DD-r²SCAN, HISS and r²SCAN"}, "range_of_λ_among_the_hybrids_as_percent_of_its_mean": 11}, "atoms_in_HSE06": {"orbital_that_takes_the_carrier": "By Löwdin's projections at x = 0.5 and one k-point, which can make like atoms differ, it has 48% on Ga1 (mostly s), 10% on O6 (mostly p), 10% on O1 (mostly p) and 9% on O5 (mostly p), and 3% on the half of the atoms that is furthest from the defect.", "bonds_and_near_distances_that_change_most_Å_from_-2_to_-3": ["O10–Ga1 2.270 → 2.537", "O11–Ga1 2.325 → 2.589", "O9–Ga1 2.264 → 2.524", "O6–Ga1 2.040 → 2.173", "O5–Ga1 2.017 → 2.133", "O1–Ga1 1.923 → 2.030"], "columns": "atom | place at x = 0, in Å from the defect's middle | move to x = 1, in Å | moments at x = 0 and 1, in μB | Bader charges likewise", "nearest_atoms": ["Ga1 | 0.00 -1.36 -0.97 | 0.00 0.02 0.29 | 0.39 0.00 | 1.45 0.84", "Mg1 | 0.00 1.36 0.97 | -0.02 0.01 -0.03 | 0.01 0.00 | 1.74 1.74", "O1 | -0.89 0.26 -0.46 | -0.11 0.15 -0.04 | 0.10 0.00 | -1.62 -1.67", "O2 | 0.79 2.94 1.79 | 0.00 0.00 -0.01 | 0.00 0.00 | -1.72 -1.72", "O3 | -1.77 1.23 1.81 | -0.01 0.00 0.01 | 0.00 0.00 | -1.72 -1.72", "O4 | 1.02 -0.12 1.77 | 0.01 0.02 0.00 | 0.01 0.00 | -1.73 -1.74", "O5 | -1.05 -2.98 -0.38 | -0.09 -0.14 -0.02 | 0.11 0.00 | -1.66 -1.70", "O6 | 1.95 -1.53 -0.38 | 0.20 0.00 -0.02 | 0.12 0.00 | -1.66 -1.71", "O7 | 1.52 1.33 -0.47 | 0.00 0.00 -0.01 | 0.00 0.00 | -1.72 -1.73", "O8 | -0.71 2.72 -0.49 | 0.02 0.06 -0.02 | 0.00 0.00 | -1.72 -1.72", "O9 | 0.75 -0.06 -2.67 | 0.01 0.03 -0.03 | 0.04 0.00 | -1.68 -1.70", "O10 | -1.51 -1.44 -2.66 | -0.02 0.00 -0.03 | 0.03 0.00 | -1.69 -1.71", "O11 | 0.81 -2.72 -2.68 | 0.01 -0.01 -0.03 | 0.04 0.00 | -1.69 -1.71"]}, "curves_in_HSE06": {"columns": "x | Q in u½Å | the cell's energy in eV above its own minimum, of Ga_Al–Mg_Al(-2) | of Ga_Al–Mg_Al(-3). Brackets mark a point that the curve leaves out, as one charge's electrons are changing their state there or before it, and a dash one that wasn't obtained.", "points": ["-1.94 | -5.83 | (3.087) | –", "-1.39 | -4.19 | (1.304) | (2.950)", "-0.70 | -2.10 | 0.515 | (2.126)", "-0.32 | -0.97 | 0.132 | (1.693)", "0.00 | 0.00 | 0.000 | 1.162", "0.25 | 0.75 | 0.084 | 0.713", "0.50 | 1.50 | 0.336 | 0.332", "0.75 | 2.25 | 0.753 | 0.085", "1.00 | 3.01 | 1.327 | 0.000", "1.32 | 3.97 | 2.280 | 0.142", "1.66 | 4.99 | 3.516 | 0.596", "2.02 | 6.07 | 5.036 | 1.390", "2.41 | 7.23 | 6.895 | 2.587"]}, "host_crystal": {"primitive_cell_Å": ["-4.7596 0.0000 0.0000", "2.3798 -4.1219 0.0000", "-2.3798 1.3740 4.3321"], "supercell_matrix": [[-2, -3, -1], [0, 2, -1], [3, 0, -1]], "nearest_image_Å": 12.7, "means_over_directions_in_r²SCAN": {"optical_permittivity": 3.1, "static_permittivity": 10.1, "mean_longitudinal_optical_phonon_meV": 108}, "masses_of_one_band_and_valley_in_HSE06": {"electron": {"density_of_states": 0.38, "harmonic_mean": 0.38}, "hole": {"density_of_states": 2.1, "harmonic_mean": 0.9}}}, "notes_on_the_results": {"notes_with_values_in_HSE06_unless_they_name_another_method": ["Ga_Al–Mg_Al(-2) is never the lowest charge (a negative U), by at least 0.35 eV: -1 and -3 are equal at 7.85 eV from the valence band's edge.", "In the search for starts this pair at -2 and -3 lay above its separated parts at every Fermi level, so there it isn't bound, and would last only while they can't move."]}, "run_times": ["HSE06 relaxation and search for lower electronic states in our DFT code, 3 runs (190 atoms): 21 to 32 s each on one H100.", "HSE06 in our DFT code: both charges' relaxations, the points of both curves, and the searches for lower electronic states (190 atoms): 196 s on one H100.", "HSE06 relaxation of the perfect supercell, and band edges in the primitive cell, in our DFT code (190 atoms): 22 s on one H200.", "HSE06 electron–phonon couplings with the band edges in our DFT code (190 atoms): 103 s on one H100.", "DD-r²SCAN in our DFT code: both charges' relaxations, the points of both curves, and the searches for lower electronic states (190 atoms): 190 s on one H100.", "DD-r²SCAN relaxation of the perfect supercell, and band edges in the primitive cell, in our DFT code (190 atoms): 14 s on one H200.", "HISS in our DFT code: both charges' relaxations, the points of both curves, and the searches for lower electronic states (190 atoms): 223 s on one H100.", "HISS relaxation of the perfect supercell, and band edges in the primitive cell, in our DFT code (190 atoms): 28 s on one H200.", "r²SCAN in our DFT code: both charges' relaxations, the points of both curves, and the searches for lower electronic states (190 atoms): 705 s on 32 vCPUs (Intel Xeon 6975P-C).", "r²SCAN relaxation of the perfect supercell, and band edges in the primitive cell, in our DFT code (190 atoms): 12 s on 32 vCPUs (AMD EPYC)."]}